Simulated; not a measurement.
{"material": "amorphous Si₉₁Zr₉ oxynitride with 39% N", "nominal_atomic_percent": {"N": 24.41, "O": 38.18, "Si": 34.04, "Zr": 3.37}, "how_its_cells_were_made": "The learned potential PET-MAD-S 1.6 cooled 6 melts of about 98 atoms (starting temperature 3800 to 4300 K) at 85 to 95 K/ps, with its pressure corrected to DFT's, to 45% of their starting temperature, and then to 300 K in a few ps. VASP, in r²SCAN+rVV10 without spin, then relaxed each glass's atoms and volume at 0 K. Springs kept the hot anions from pairing. So fast a quench leaves more disorder than a real glass has, and the composition may really crystallise or unmix.", "cells": 6, "density": {"method": "The volume that VASP's r²SCAN+rVV10 gave after the learned potential's quench.", "known_error": "It was 4% from the measured density (root mean square) in 45 oxide glasses and dense films.", "g_per_cm3": 2.86}, "thermal_conductivity": {"method": "Calculated by the harmonic theory of Allen and Feldman, in r²SCAN+rVV10 without spin, by our plane-wave PAW DFT code. That relaxed each cell's atoms again at its volume, to 0.003 eV/Å, and found its force constants by perturbation theory, at 500 eV and Γ. They were interpolated to 4×4×4 wavevectors, with the long-ranged forces of the Born charges. A mode's diffusivity sums its couplings to the others by the heat flux, and we gave that sum's delta function a Gaussian's standard deviation of 1.6 to 1.7 meV, which is four spacings of the lower half of the modes. The modes have Bose–Einstein statistics, and the structure is frozen at every temperature. Anharmonicity, the long free paths of sound waves, any electrons' heat and a film's interfaces are left out.", "known_error": "It usually reads low, and it failed its check on films. For about 55 bulk oxide glasses at room temperature, it gave a median 0.8 of the measured value, and 0.65 to 1.1 for eight in ten. About a quarter of those were measured as diffusivities, which we multiplied by our own heat capacities. For 19 oxide and nitride films the median was 0.8 too, but that range was 0.5 to 1.6, and it predicted the changes between one laboratory's films no better than assuming none. In–Zn and In–Ga–Zn oxides read 0.45 to 0.75, and no oxide of Hf or Zr could be checked. Other temperatures are nearly unchecked, and the cold values can be much lower still, as Si₃N₄'s was at 100 K.", "numerical_tests": "In tests on three to fourteen oxide cells each, other k-points, a higher cutoff or HSE06 moved the value at 300 K by under 2%. Twice the atoms moved Al₂O₃'s by 2%, and SiO₂'s by −1 ± 8%. VASP's force constants, with our own sum, agreed within 3% in two cells.", "at_300_k_w_per_m_k": 0.981, "its_standard_error_over_the_cells": 0.03, "by_cell_at_300_k_w_per_m_k": {"1": 1.04, "2": 0.995, "3": 0.963, "4": 0.936, "5": 1.08, "6": 0.87}, "thermal_diffusivity_at_300_k_mm2_per_s": 0.52, "by_temperature_w_per_m_k": {"100 K": 0.419, "150 K": 0.625, "200 K": 0.778, "250 K": 0.893, "300 K": 0.981, "400 K": 1.1, "500 K": 1.18, "600 K": 1.23}}, "minimum_thermal_conductivity": {"method": "Cahill and Pohl's formula, for comparison, with the speeds of sound from Voigt's averages of VASP's r²SCAN+rVV10 elastic constants. For those a learned potential proposed how the ions follow a strain.", "known_error": "For about 75 oxides and nitrides, the value at 300 K was a median 1.0 times the measured one, and 0.7 to 1.6 for eight in ten. Such cells' Young's moduli average about a fifth under the measured ones, so the speeds are probably a tenth low.", "longitudinal_and_transverse_speeds_km_per_s": [7.34, 4.22], "at_300_k_w_per_m_k": 1.3, "at_high_temperature_w_per_m_k": 1.6}, "thermodynamics": {"method": "Our harmonic sums over the same r²SCAN+rVV10 modes of our DFT code, at constant volume.", "known_error": "They weren't checked against measurements. They leave out anharmonicity, expansion, the glass transition and the configurational entropy.", "heat_capacity_j_per_g_k": {"100 K": 0.205, "150 K": 0.344, "200 K": 0.466, "250 K": 0.571, "300 K": 0.659, "400 K": 0.792, "500 K": 0.882, "600 K": 0.942}, "vibrational_entropy_at_300_k_j_per_k_and_mole_of_atoms": 12.6, "zero_point_energy_mev_per_atom": 105.0}, "vibrations": {"method": "Our sums over the same harmonic r²SCAN+rVV10 modes and Allen–Feldman diffusivities of our DFT code, with the cells pooled. A participation ratio is 1 where all atoms share a mode's energy equally.", "known_error": "They weren't checked against measurements. In four cells of various glasses, VASP's wavenumbers agreed within about 5 cm⁻¹ (root mean square). So small a cell describes the lowest band poorly, and overstates a localised mode's participation ratio.", "columns": ["per cent of the modes", "their mean diffusivity in mm²/s", "per cent of the conductivity at 300 K", "their mean participation ratio at Γ", "per cent of the infrared intensity at Γ, by the Born charges of every cell"], "by_wavenumber_per_cm": {"0 to 100": [3.4, 1.064, 11.7, 0.28, 0.1], "100 to 200": [10.7, 0.729, 24.4, 0.4, 0.6], "200 to 300": [12.1, 0.61, 21.6, 0.45, 1.3], "300 to 400": [13.1, 0.503, 17.3, 0.47, 4.0], "400 to 500": [11.7, 0.402, 10.7, 0.46, 8.1], "500 to 600": [7.3, 0.345, 4.8, 0.39, 4.6], "600 to 700": [6.5, 0.333, 3.4, 0.32, 5.0], "700 to 800": [7.6, 0.238, 2.3, 0.29, 8.6], "800 to 900": [7.0, 0.187, 1.3, 0.21, 18.8], "900 to 1000": [7.3, 0.198, 1.1, 0.18, 23.6], "1000 to 1100": [6.9, 0.263, 1.0, 0.2, 16.6], "1100 to 1200": [4.9, 0.271, 0.5, 0.15, 6.4], "1200 to 1300": [1.3, 0.151, 0.1, 0.05, 1.8], "1300 to 1400": [0.1, 0.039, 0.0, 0.02, 0.3]}}, "dielectric_response": {"method": "Perturbation theory in r²SCAN+rVV10 by our DFT code, on a shifted 2×2×2 mesh, with the ions' part from the harmonic modes at Γ. One soft mode can dominate that part in a cell, so these are medians over every cell.", "known_error": "These weren't themselves checked against measurements. In 356 oxide cells both constants were a median 2% above those of a method in VASP, whose static constant erred by about 25% against measured oxides. That one was 1.6 to 1.8 times too high for five of nine films with much La or Zr, and only 0.4 to 0.6 of the four highest measured constants, those of Nb₂O₅, SrTa₂O₆, LaLuO₃ and a bismuth borate.", "electronic_dielectric_constant": 3.08, "static_dielectric_constant": 6.46, "mean_born_charges_e": {"N": -2.22, "O": -1.87, "Si": 3.26, "Zr": 4.18}}, "run_times": ["r²SCAN+rVV10 relaxation, perturbation theory with a field and Allen–Feldman sums in our DFT code, 6 runs (96 to 99 atoms): 351 to 408 s each on 16 vCPUs (AMD EPYC)."]}